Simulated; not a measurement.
{"formula": "BaVF5", "space_group": "P2_12_12_1", "property": "band gap", "method": {"name": "HSE06, without phonons or spin–orbit coupling", "program": "dft", "known_error": "In our tests on 44 magnetic insulators of 3d metals, HSE06 missed the measured gap, mostly an edge of absorption, by 0.7 eV on average, and was usually too wide."}, "notes": ["Excitations within a partly filled d shell can absorb light far below this gap.", "Coordinates of k are in the reciprocal axes of the conventional cell.", "The remaining notes are on the crystal's structure and ground state.", "r²SCAN+U can choose the wrong magnetic order, or give one to a crystal that really has none."], "structure": {"cell": {"a": 5.07, "b": 5.622, "c": 14.093}, "sites": [["Ba", "4a", 0.2168, 0.1575, 0.1583], ["V", "4a", 0.198, 0.1459, 0.4141], ["F", "4a", -0.0076, 0.8701, 0.0046], ["F", "4a", 0.048, 0.8916, 0.4839], ["F", "4a", 0.0995, 0.6499, 0.1754], ["F", "4a", 0.1464, 0.0742, 0.8289], ["F", "4a", 0.1737, 0.5935, 0.8414]], "relaxed_in": "r²SCAN+U (U = 1 eV on V)", "starting_structure": "a guess, made by putting other elements into another crystal's structure, and relaxing or resizing it with learned potentials"}, "values": {"band_gap_eV": 3.66, "gap_type": "indirect, but nearly direct", "valence_top_at": "zone-boundary point k = (0, 0.5, 0)", "conduction_bottom_at": "Γ", "least_direct_gap_eV": 3.68, "least_direct_gap_at": "Γ", "sizes_of_the_largest_moments_within_atomic_spheres_μB": {"V": 1.51}}, "ground_state": {"method": "r²SCAN+U", "program": "dft", "energy_above_hull_meV_per_atom": 0, "band_gap_eV": 1.87, "magnetic_order": "antiferromagnetic"}, "run_times": {"this_property": ["HSE06 single point with band energies (28 atoms, 18 k-points, bands at 7 k-points, spin-polarised): 3.2 min on 16 vCPUs (AMD EPYC)."]}}